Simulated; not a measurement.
{"material": "amorphous Hf₆₀Al₂₁Zr₁₁Si₈ oxide", "family": "amorphous high-κ oxides", "design": {"base": "Hf", "second": "Si", "second_percent": 8, "third": "Zr", "third_percent": 11, "fourth": "Al", "fourth_percent": 21, "nitrogen": 0}, "nominal_atomic_percent": {"Al": 7.25, "Hf": 20.73, "O": 65.46, "Si": 2.76, "Zr": 3.8}, "method": "One cell of this glass, which learned potentials quenched from the melt and DFT then relaxed. One cell's values scatter about the glass's. Springs kept the hot anions from pairing. So fast a quench leaves more disorder than a real glass has, and the composition may really crystallise or unmix. VASP then calculated the cells in r²SCAN+rVV10 at one k-point, without spin. A cell counts as relaxed if no force is over 0.15 eV/Å. A learned potential proposes how the ions follow a strain or a field, and directions in which it slides are pinned. That can leave one cell's modulus a fifth too high. The moduli are Voigt's averages, an upper bound. Neighbours are counted within 1.32 times the cation's usual distance to its three nearest anions, and their means are over the cations. The mean bond length averages each kind of bond's median. The formation energy is from the elements' crystals and molecules, whose runs had their own cutoff and k-meshes, with no correction. The electrons' responses are plain r²SCAN's. The spectrum is of independent electrons on a finer mesh, with the empty bands raised by HSE06's shift. Tauc's line is fitted where α is 30,000 to 200,000 per cm, and no gap is given where it ends well below the cells' lowest transitions. The index is at 633 nm, from ε∞ in a finite field, with that spectrum's dispersion.", "check_against_measurements": {"summary": "Against measurements on dense films and bulk glasses of oxides and oxynitrides, this method's mean error, and its root-mean-square error in a change, were: density 1% low and 5% (45 cases); Young's modulus 18% low and 21% (29 cases); index 1% high and 3% (34 cases); dielectric constant κ 3% low and 37% (76 cases); Tauc gap 13% low and 23% (31 cases, and 1 with no value). Over amorphous materials of all sorts, they were 1% high and 2% for 50 bond lengths, and 1% high and 13% for 53 coordination numbers. No formation energy or thermal conductivity was compared.", "properties": {"density": {"bar": "met", "least_change_taken_as_resolved": "12%"}, "Young's modulus": {"bar": "missed, with an error in a change of 21% (23% among films), against a bar of 11% and 64% for predicting no change", "least_change_taken_as_resolved": "26%"}, "refractive index": {"bar": "missed, with an error in a change of 4.1% among films, against a bar of 3.5% and 19% for predicting no change", "least_change_taken_as_resolved": "7%"}, "dielectric constant κ": {"bar": "missed, with an error in a change of 37% (45% among films), against a bar of 15% and 90% for predicting no change", "least_change_taken_as_resolved": "57%"}, "Tauc gap": {"bar": "missed, with an error in a change of 23%, against a bar of 9% and 39% for predicting no change", "least_change_taken_as_resolved": "26%"}, "mean bond length": {"bar": "missed, with an error in a change of 2.7% among films, against a bar of 2% and 22% for predicting no change", "least_change_taken_as_resolved": "4%"}, "mean coordination number": {"bar": "missed, with an error in a change of 13% (15% among films), against a bar of 10% and 69% for predicting no change", "least_change_taken_as_resolved": "17%"}}}, "atoms_in_the_cell": {"Al": 8, "Hf": 21, "O": 68, "Si": 3, "Zr": 4}, "density_g_per_cm3": 7.337, "youngs_modulus_gpa": 141.919, "mean_coordination": 5.75, "mean_bond_length_angstrom": 2.028, "formation_energy_ev_per_atom": -3.522, "static_dielectric_constant": 16.195, "refractive_index": 1.997, "tauc_gap_ev": 5.44, "bulk_modulus_gpa": 91.678, "shear_modulus_gpa": 57.133, "electronic_dielectric_constant": 3.883, "hse06_gap_between_levels_at_gamma_ev": 5.408, "failures": [], "structure_from_the_learned_potential": {"cubic_cell_side_angstrom": 10.789, "positions_angstrom": {"Al": [[9.73, 2.843, 8.63], [10.626, 7.197, 5.179], [8.107, 5.428, 1.363], [4.55, 10.28, 3.91], [1.758, 9.145, 0.326], [8.954, 0.241, 9.669], [6.431, 1.648, 4.049], [3.504, 3.979, 0.827]], "Hf": [[4.955, 5.114, 3.85], [8.974, 8.169, 0.556], [3.012, 6.746, 9.444], [8.255, 10.58, 6.311], [1.162, 7.732, 2.766], [6.105, 6.035, 9.222], [1.317, 4.072, 3.008], [2.329, 5.582, 5.941], [1.807, 0.931, 2.262], [1.718, 0.689, 9.108], [9.15, 2.201, 1.831], [6.691, 3.225, 6.727], [5.789, 0.203, 8.95], [9.675, 10.291, 3.435], [0.356, 5.126, 0.059], [9.411, 5.194, 7.249], [6.598, 0.06, 1.232], [0.657, 8.022, 8.112], [0.984, 2.665, 5.796], [3.699, 3.502, 8.316], [3.986, 0.642, 6.549]], "O": [[6.46, 9.815, 10.281], [1.942, 1.042, 6.618], [5.577, 4.522, 7.904], [2.461, 7.653, 7.142], [8.241, 3.655, 0.759], [7.176, 1.392, 5.756], [1.195, 2.103, 3.866], [5.689, 1.409, 10.634], [0.452, 6.11, 6.77], [3.183, 9.776, 5.552], [0.26, 8.566, 1.068], [8.629, 1.282, 3.516], [2.274, 8.677, 9.546], [5.205, 8.709, 4.577], [0.95, 5.881, 2.13], [10.549, 0.675, 1.934], [8.097, 9.463, 4.635], [9.154, 6.32, 5.346], [5.324, 9.995, 7.132], [0.824, 10.049, 7.931], [5.121, 2.062, 7.539], [10.304, 1.34, 9.278], [8.142, 4.287, 5.728], [4.511, 3.724, 10.187], [5.479, 8.947, 1.714], [4.589, 6.98, 10.754], [10.101, 0.326, 5.553], [1.824, 0.11, 0.276], [2.522, 2.811, 1.71], [10.346, 3.216, 7.008], [10.148, 8.023, 3.569], [2.706, 3.517, 6.371], [0.955, 6.65, 9.625], [7.781, 0.554, 8.324], [7.539, 7.538, 9.784], [0.987, 10.007, 3.681], [4.729, 1.084, 4.779], [6.677, 5.265, 0.164], [3.388, 10.715, 2.695], [9.479, 9.381, 9.813], [8.497, 4.776, 3.056], [9.529, 6.199, 0.562], [8.111, 3.402, 8.153], [2.072, 2.615, 9.072], [5.928, 3.466, 4.681], [6.757, 6.281, 4.326], [9.641, 7.094, 8.289], [2.852, 8.243, 1.461], [7.857, 8.892, 7.332], [8.319, 0.95, 0.399], [4.89, 4.133, 1.954], [10.226, 4.413, 9.227], [4.252, 6.25, 5.581], [4.727, 6.756, 2.661], [2.928, 5.311, 8.046], [7.641, 7.122, 1.879], [6.205, 10.673, 3.263], [3.002, 4.744, 3.922], [0.657, 4.455, 4.861], [6.645, 2.061, 2.229], [2.465, 5.185, 0.11], [10.641, 8.582, 6.234], [10.752, 3.521, 1.496], [8.27, 9.565, 1.95], [3.649, 0.341, 8.701], [7.515, 6.233, 7.695], [4.819, 7.32, 8.292], [1.568, 7.101, 4.626]], "Si": [[8.108, 5.38, 4.498], [8.144, 7.67, 8.275], [4.461, 7.712, 1.416]], "Zr": [[1.118, 10.068, 5.789], [6.833, 8.334, 3.342], [4.364, 8.129, 6.439], [6.234, 3.251, 0.625]]}}, "structure_relaxed_by_dft": {"cubic_cell_side_angstrom": 10.758, "positions_angstrom": {"Al": [[9.679, 2.84, 8.647], [10.556, 7.205, 5.184], [8.076, 5.394, 1.335], [4.558, 10.248, 3.919], [1.697, 9.137, 0.344], [8.976, 0.225, 9.672], [6.555, 1.582, 4.04], [3.494, 4.005, 0.807]], "Hf": [[4.926, 5.079, 3.84], [8.922, 8.135, 0.543], [2.979, 6.796, 9.393], [8.356, 10.546, 6.329], [1.171, 7.741, 2.779], [6.048, 5.985, 9.192], [1.296, 4.076, 3.022], [2.281, 5.546, 5.939], [1.834, 0.959, 2.247], [1.739, 0.658, 9.091], [9.096, 2.237, 1.855], [6.672, 3.192, 6.699], [5.812, 0.157, 8.91], [9.682, 10.264, 3.406], [0.368, 5.13, 0.063], [9.381, 5.162, 7.229], [6.584, 0.048, 1.229], [0.573, 8.054, 8.125], [0.922, 2.586, 5.774], [3.67, 3.519, 8.256], [4.01, 0.632, 6.529]], "O": [[6.53, 9.758, 10.256], [1.978, 1.011, 6.562], [5.523, 4.507, 7.819], [2.415, 7.722, 7.142], [8.216, 3.624, 0.676], [7.22, 1.351, 5.798], [1.199, 2.11, 3.837], [5.68, 1.377, 10.571], [0.425, 6.138, 6.747], [3.222, 9.753, 5.455], [0.21, 8.571, 1.111], [8.534, 1.285, 3.541], [2.206, 8.728, 9.518], [5.224, 8.655, 4.553], [0.97, 5.889, 2.125], [10.509, 0.736, 1.979], [8.117, 9.472, 4.654], [9.116, 6.278, 5.292], [5.316, 9.932, 7.104], [0.782, 10.075, 7.87], [5.116, 2.034, 7.549], [10.303, 1.348, 9.286], [8.144, 4.236, 5.71], [4.509, 3.765, 10.132], [5.475, 8.897, 1.712], [4.565, 6.979, 10.706], [10.179, 0.406, 5.493], [1.787, 0.131, 0.302], [2.497, 2.842, 1.68], [10.296, 3.179, 7.018], [10.104, 8.04, 3.573], [2.647, 3.488, 6.369], [0.924, 6.691, 9.622], [7.817, 0.544, 8.32], [7.49, 7.481, 9.748], [1.027, 9.964, 3.635], [4.814, 1.071, 4.787], [6.642, 5.252, 0.176], [3.434, 10.733, 2.681], [9.519, 9.319, 9.744], [8.435, 4.686, 3.02], [9.493, 6.184, 0.553], [8.066, 3.419, 8.159], [2.109, 2.58, 9.07], [5.957, 3.451, 4.667], [6.723, 6.233, 4.3], [9.572, 7.042, 8.264], [2.821, 8.245, 1.442], [7.812, 8.87, 7.319], [8.328, 0.924, 0.422], [4.872, 4.103, 1.951], [10.22, 4.418, 9.192], [4.207, 6.215, 5.565], [4.601, 6.696, 2.646], [2.873, 5.332, 8.019], [7.626, 7.085, 1.886], [6.23, 10.599, 3.26], [2.972, 4.699, 3.952], [0.614, 4.414, 4.878], [6.64, 2.044, 2.203], [2.463, 5.208, 0.08], [10.523, 8.609, 6.226], [10.7, 3.545, 1.496], [8.258, 9.533, 1.955], [3.659, 0.283, 8.669], [7.449, 6.192, 7.642], [4.782, 7.288, 8.255], [1.535, 7.111, 4.643]], "Si": [[8.069, 5.318, 4.472], [8.078, 7.621, 8.233], [4.427, 7.688, 1.414]], "Zr": [[1.169, 9.994, 5.762], [6.865, 8.335, 3.354], [4.346, 8.09, 6.399], [6.204, 3.224, 0.597]]}}, "run_times": ["melt and quench on the learned potential PET-MAD-S 1.6 (with VASP's single points, to correct its pressure), 6 runs (96 to 104 atoms): 3,446 to 7,053 s each on 4 vCPUs (AMD EPYC, Intel Xeon).", "r²SCAN+rVV10 relaxation in VASP, 6 runs (96 to 104 atoms): 169 to 695 s each on 16 vCPUs (AMD EPYC, Intel Xeon).", "r²SCAN response to a field in VASP, 4 runs (99 to 104 atoms): 874 to 2,606 s each on 16 vCPUs (AMD EPYC, Intel Xeon).", "r²SCAN+rVV10 force constants in VASP, 4 runs (99 to 104 atoms): 336 to 1,001 s each on 16 vCPUs (AMD EPYC).", "r²SCAN+rVV10 elastic constants in VASP, 6 runs (96 to 104 atoms): 521 to 1,987 s each on 16 vCPUs (AMD EPYC, Intel Xeon).", "HSE06 levels in VASP, 4 runs (99 to 104 atoms): 84 to 250 s each on 16 vCPUs (AMD EPYC, Intel Xeon).", "r²SCAN optical spectrum in VASP, 4 runs (99 to 104 atoms): 294 to 745 s each on 16 vCPUs (AMD EPYC)."]}